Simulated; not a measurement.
{"formula": "K4(O2)6Br", "space_group": "Im-3", "property": "magnetic ground state among collinear orders", "method": {"name": "r²SCAN", "program": "dft", "known_error": "On insulators without a U in our tests, it told rightly whether a magnet has a net moment or is an antiferromagnet in 124 of 135, missed measured ordered moments by 0.4 μB on average, and gave an order to 9 of 22 that really have none. Its competing phases and elements may have used any of our builds. Put on one zero, their energies agreed within 0.13 meV per atom in nine of ten, but about one magnetic run in fifty ended in another state."}, "notes": ["The moments are spins alone, and a site's is that within a sphere whose radius is about 0.4 of its atom's shortest bond."], "caution": "Some of these results are doubtful; see the notes after them.", "structure": {"cell": {"a": 8.397}, "sites": [["K", "8c", 0.25, 0.25, 0.25], ["Br", "2a", 0, 0, 0], ["O", "24g", 0, 0.1212, 0.4249]], "relaxed_in": "r²SCAN", "starting_structure": "a calculated one from the Alexandria database"}, "values": {"magnetic_order": "ferrimagnetic", "kind_of_order_is_decided_in_this_method": false, "net_moment_μB_per_formula_unit": 1.0, "magnetisation_T": 0.039, "site_moments_μB": {"O": [0.16, -0.16]}, "list_of_orders": [{"order": "spins opposed in none of the O–O pairs at 2.04 Å and all at 3.27 Å", "energy_meV_per_magnetic_atom": -0.6}, {"order": "the ground state's order (spins opposed in none of the O–O pairs at 2.04 Å and 2/3 at 3.27 Å)", "energy_meV_per_magnetic_atom": -0.4}, {"order": "spins opposed in none of the O–O pairs at 2.04 Å and 1/3 at 3.27 Å", "energy_meV_per_magnetic_atom": -0.1}, {"order": "parallel spins", "energy_meV_per_magnetic_atom": 0}]}, "ground_state": {"method": "r²SCAN", "program": "dft", "energy_above_hull_meV_per_atom": 39}, "notes_on_the_results": {"notes": ["By their coarse meshes of k-points, the list's energies can be several meV off.", "The magnetic order is undecided, since the lowest states are too close to rank with confidence. One of them has opposed spins and no net moment, and the values are for another. Spins are parallel out to 2.39 Å, and opposed in 2/3 of the O–O pairs at 3.27 Å and in 2/3 at 3.64 Å.", "No state is clearly lower than this one, of those found from 11 collinear starts. The list's distances and energies, per O, are from rougher runs with fewer k-points, on the structure relaxed from parallel spins. With the full k-points, and relaxed only where that promised a gain, this state lies 0.4 meV per O below parallel spins. Relaxing this order promised next to no gain, so its structure is the one to which the parallel start relaxed. The gap depends on the order: in r²SCAN and on the same k-points, another state, with opposed spins and no net moment, has a gap that is 0.30 eV wider. In the rougher runs, an opposed order at −0.6 meV per O has a gap in r²SCAN that is 0.40 eV wider than parallel spins'. The list leaves out further states, from +20 up.", "Where a spin is spread over several atoms, as here, the gap in r²SCAN was typically about half of HSE06's in our tests."]}}